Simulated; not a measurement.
{"material": "amorphous As₃₁Ge₁₆Se₅₃", "family": "infrared chalcogenide glasses", "design": {"base": "Se", "second": "As", "second_percent": 31, "third": "Ge", "third_percent": 16, "fourth": null, "fourth_percent": 0}, "nominal_atomic_percent": {"As": 31.0, "Ge": 16.0, "Se": 53.0}, "method": "One cell of this glass, which learned potentials quenched from the melt and DFT then relaxed. One cell's values scatter about the glass's. The melts were cooled under a load, which was chosen to bring six trial glasses near their measured densities. So fast a quench leaves more disorder than a real glass has, and the composition may really crystallise or unmix. VASP then calculated the cells in r²SCAN+rVV10 at one k-point, without spin. A cell counts as relaxed if no force is over 0.15 eV/Å. A learned potential proposes how the ions follow a strain or a field, and directions in which it slides are pinned. That can leave one cell's modulus a fifth too high. The moduli are Voigt's averages, an upper bound. Neighbours are counted within 0.4 Å of the sum of their covalent radii but not across four-membered rings, and their means are over the atoms. The mean bond length averages each kind of bond's median. The formation energy is from the elements' crystals and molecules, whose runs had their own cutoff and k-meshes, with no correction. The electrons' responses are plain r²SCAN's. The spectrum is of independent electrons on a finer mesh, with the empty bands raised by HSE06's shift. Tauc's line is fitted where α is 100,000 to 400,000 per cm. The index is at 1550 nm, from that spectrum alone. The index leaves out the defects' absorption, below the Tauc gap or under 0.25 eV in r²SCAN. A nearly gapless cell's index can be a fifth from the others'.", "check_against_measurements": {"summary": "Against measurements on chalcogenide films and glasses, this method's mean error, and its root-mean-square error in a change, were: density 3% low and 4% (32 cases, and 1 with no value); Young's modulus 14% low and 20% (32 cases); index 7% high and 11% (18 cases); dielectric constant κ 4% high and 24% (8 cases, and 2 with no value); Tauc gap 22% low and 29% (27 cases). Over amorphous materials of all sorts, they were 1% high and 2% for 50 bond lengths, and 1% high and 13% for 53 coordination numbers. Between like materials the Tauc gap did no better than predicting no change. There were too few cases to judge dielectric constant κ. No formation energy or thermal conductivity was compared.", "properties": {"density": {"bar": "met", "least_change_taken_as_resolved": "10%"}, "Young's modulus": {"bar": "missed, with an error in a change of 20%, against a bar of 13% and 44% for predicting no change", "least_change_taken_as_resolved": "22%"}, "refractive index": {"bar": "missed, with an error in a change of 11%, against a bar of 3.5% and 22% for predicting no change", "least_change_taken_as_resolved": "13%"}, "mean bond length": {"bar": "missed, with an error in a change of 2.7% among films, against a bar of 2% and 22% for predicting no change", "least_change_taken_as_resolved": "4%"}, "mean coordination number": {"bar": "missed, with an error in a change of 13% (15% among films), against a bar of 10% and 69% for predicting no change", "least_change_taken_as_resolved": "17%"}}, "failed": {"Tauc gap, between like materials": "an error in a change of 29%, against a bar of 9% and 24% for predicting no change"}}, "atoms_in_the_cell": {"As": 30, "Ge": 16, "Se": 52}, "density_g_per_cm3": 4.318, "youngs_modulus_gpa": 16.885, "mean_coordination": 2.633, "mean_bond_length_angstrom": 2.418, "formation_energy_ev_per_atom": -0.094, "static_dielectric_constant": 9.945, "refractive_index": 2.802, "tauc_gap_ev": 1.337, "bulk_modulus_gpa": 12.82, "shear_modulus_gpa": 6.593, "electronic_dielectric_constant": 7.247, "hse06_gap_between_levels_at_gamma_ev": 1.278, "failures": [], "structure_from_the_learned_potential": {"cubic_cell_side_angstrom": 14.189, "positions_angstrom": {"As": [[13.611, 9.998, 10.749], [3.622, 13.888, 0.862], [3.481, 13.756, 9.145], [14.142, 13.933, 10.456], [1.227, 2.955, 6.769], [5.586, 13.269, 2.29], [2.745, 7.967, 10.735], [2.147, 6.681, 5.197], [7.834, 6.43, 11.113], [4.493, 11.159, 3.014], [1.161, 11.771, 10.588], [7.357, 9.337, 3.757], [4.571, 0.519, 4.023], [5.932, 5.284, 10.067], [13.371, 4.201, 6.22], [0.223, 6.382, 6.828], [7.209, 2.231, 10.614], [2.184, 3.978, 4.658], [9.243, 10.279, 5.034], [3.488, 13.24, 5.663], [0.73, 8.458, 9.253], [6.005, 3.986, 3.599], [12.211, 12.27, 13.009], [9.88, 11.325, 13.309], [9.446, 2.971, 5.944], [6.163, 9.653, 10.846], [6.619, 8.747, 8.608], [7.107, 13.339, 12.334], [3.832, 11.927, 13.564], [10.168, 5.372, 6.221]], "Ge": [[0.618, 4.812, 10.185], [10.227, 8.496, 1.942], [13.572, 11.807, 7.646], [0.991, 6.673, 13.536], [11.818, 8.713, 0.003], [0.869, 6.594, 3.065], [8.976, 2.756, 13.515], [6.753, 0.35, 9.099], [0.683, 2.902, 2.783], [6.018, 2.35, 0.309], [14.119, 9.359, 4.993], [12.127, 3.656, 8.262], [13.982, 0.509, 0.787], [9.176, 3.703, 2.385], [7.841, 6.967, 4.006], [7.195, 13.158, 5.853]], "Se": [[0.859, 2.626, 0.421], [12.657, 7.775, 5.974], [10.576, 5.426, 8.573], [1.893, 4.87, 12.189], [13.47, 6.744, 10.149], [7.26, 3.722, 8.733], [5.179, 6.833, 8.439], [10.78, 3.638, 0.477], [10.691, 2.566, 3.921], [13.92, 0.749, 3.207], [11.072, 10.02, 3.532], [4.544, 1.038, 13.203], [4.414, 3.69, 5.441], [2.146, 9.067, 5.7], [5.307, 11.79, 6.374], [13.407, 4.845, 3.064], [6.174, 7.749, 12.278], [13.173, 10.648, 0.362], [5.9, 6.236, 2.851], [8.042, 9.286, 1.479], [2.266, 4.442, 8.461], [12.065, 10.557, 8.971], [10.384, 9.162, 12.358], [6.596, 1.118, 5.124], [6.268, 11.572, 13.682], [8.455, 13.499, 7.828], [7.066, 4.217, 13.481], [1.701, 8.792, 12.765], [9.498, 2.044, 11.314], [8.0, 1.125, 0.864], [12.821, 6.548, 13.91], [3.562, 10.214, 1.018], [13.161, 3.096, 10.35], [13.411, 14.103, 8.151], [5.684, 12.801, 10.37], [8.754, 12.485, 4.226], [2.025, 1.038, 10.262], [7.85, 6.105, 6.21], [9.003, 12.211, 11.277], [4.512, 3.169, 1.909], [1.609, 11.298, 8.261], [3.847, 10.032, 10.292], [9.961, 6.342, 3.021], [8.651, 7.831, 9.389], [11.691, 14.189, 0.2], [2.358, 6.176, 1.259], [2.437, 12.121, 3.824], [10.793, 1.813, 7.548], [0.909, 13.119, 13.689], [14.155, 8.767, 2.67], [13.354, 11.614, 5.298], [4.765, 1.316, 8.172]]}}, "structure_relaxed_by_dft": {"cubic_cell_side_angstrom": 14.245, "positions_angstrom": {"As": [[13.651, 10.027, 10.78], [3.575, 14.024, 0.92], [3.485, 13.84, 9.2], [0.03, 13.936, 10.53], [1.27, 2.989, 6.873], [5.615, 13.432, 2.297], [2.731, 8.001, 10.72], [2.143, 6.704, 5.199], [7.893, 6.409, 10.985], [4.571, 11.293, 3.014], [1.206, 11.739, 10.664], [7.329, 9.247, 3.83], [4.53, 0.53, 4.092], [5.93, 5.319, 9.969], [13.503, 4.275, 6.281], [0.308, 6.449, 6.917], [7.187, 2.303, 10.554], [2.209, 4.011, 4.737], [9.211, 10.274, 5.067], [3.441, 13.245, 5.695], [0.748, 8.555, 9.221], [6.069, 3.942, 3.658], [12.174, 12.3, 13.091], [9.853, 11.397, 13.455], [9.55, 2.842, 5.942], [6.27, 9.67, 10.849], [6.634, 8.821, 8.558], [7.036, 13.607, 12.442], [3.854, 12.078, 13.661], [10.194, 5.254, 6.243]], "Ge": [[0.641, 4.854, 10.238], [10.21, 8.52, 1.905], [13.732, 11.851, 7.664], [0.973, 6.714, 13.599], [11.822, 8.752, 14.218], [0.843, 6.634, 3.091], [8.99, 2.811, 13.465], [6.739, 0.367, 9.101], [0.632, 2.872, 2.882], [6.025, 2.367, 0.279], [14.199, 9.403, 5.047], [12.243, 3.645, 8.279], [14.02, 0.46, 0.876], [9.204, 3.745, 2.34], [7.906, 6.896, 3.999], [7.162, 13.178, 5.901]], "Se": [[0.756, 2.626, 0.517], [12.758, 7.858, 6.13], [10.586, 5.304, 8.608], [1.863, 4.892, 12.277], [13.548, 6.769, 10.142], [7.21, 3.702, 8.603], [5.174, 6.928, 8.366], [10.782, 3.689, 0.405], [10.77, 2.663, 3.846], [13.979, 0.69, 3.303], [11.032, 10.005, 3.575], [4.456, 1.125, 13.265], [4.456, 3.709, 5.483], [2.207, 9.12, 5.672], [5.263, 11.818, 6.441], [13.45, 4.888, 3.118], [6.243, 7.709, 12.201], [13.248, 10.651, 0.287], [5.985, 6.158, 2.797], [7.96, 9.264, 1.541], [2.354, 4.451, 8.565], [12.138, 10.743, 9.038], [10.319, 9.228, 12.425], [6.593, 1.086, 5.172], [6.294, 11.8, 13.778], [8.458, 13.559, 7.862], [7.049, 4.245, 13.506], [1.744, 8.8, 12.79], [9.493, 2.183, 11.229], [8.02, 1.084, 0.669], [12.843, 6.584, 13.983], [3.674, 10.297, 1.01], [13.258, 3.109, 10.376], [13.778, 14.164, 8.165], [5.59, 12.904, 10.38], [8.663, 12.46, 4.233], [2.129, 0.961, 10.556], [7.846, 5.907, 6.157], [9.065, 12.569, 11.529], [4.571, 3.057, 1.991], [1.674, 11.207, 8.347], [3.921, 10.083, 10.466], [10.057, 6.357, 3.037], [8.668, 7.852, 9.254], [11.719, 14.149, 0.334], [2.348, 6.265, 1.272], [2.462, 12.16, 3.787], [11.069, 1.729, 7.423], [0.95, 13.203, 13.806], [14.151, 8.789, 2.724], [13.448, 11.671, 5.312], [4.752, 1.363, 8.214]]}}, "run_times": ["melt and quench on a learned NEP in LAMMPS, and an anneal on PET-MAD-S 1.6, 6 runs (98 to 102 atoms): 1,260 to 1,332 s each on 4 vCPUs (AMD EPYC).", "r²SCAN+rVV10 relaxation in VASP, 6 runs (98 to 102 atoms): 461 to 2,038 s each on 16 vCPUs (AMD EPYC, Intel Xeon).", "r²SCAN response to a field in VASP, 4 runs (98 to 102 atoms): 2,029 to 3,194 s each on 16 vCPUs (AMD EPYC).", "r²SCAN+rVV10 force constants in VASP, 4 runs (98 to 102 atoms): 377 to 1,519 s each on 16 vCPUs (AMD EPYC, Intel Xeon).", "r²SCAN+rVV10 elastic constants in VASP, 6 runs (98 to 102 atoms): 748 to 1,019 s each on 16 vCPUs (AMD EPYC, Intel Xeon).", "HSE06 levels in VASP, 4 runs (98 to 102 atoms): 144 to 287 s each on 16 vCPUs (AMD EPYC, Intel Xeon).", "r²SCAN optical spectrum in VASP, 4 runs (98 to 102 atoms): 433 to 695 s each on 16 vCPUs (AMD EPYC)."]}